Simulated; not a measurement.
{"formula": "SrMg2Bi2", "space_group": "P-3m1", "property": "point defect", "of": {"defect": "Te on Bi's site"}, "method": {"name": "r²SCAN+rVV10 supercell at one k-point, searched from several starting structures in PBEsol, corrected for its size, and set against HSE06's band edges", "program": "VASP 6.6.1, with our DFT code for the band edges and the permittivity, and pydefect 0.10.1 for the correction"}, "notes": ["Charges from +1 to −1 were calculated, in a supercell of 50 atoms whose images lie 11.5 Å apart. There, at one mean-value k-point, away from Γ, VASP relaxed ten defect structures with PBEsol, and then, with r²SCAN+rVV10, the best at each charge that the defect held. A relaxation stops, often at its first step in the second functional, once it is predicted to gain under 4 meV more in the first or 8 meV in the second, and that gain is counted. One that runs out of steps may have up to 50 meV left. The size correction (after Kumagai and Oba) uses a static permittivity of 15.0 to 16.3 by axis.", "Only the nearest neighbours are listed, so longer bonds may be left out.", "The remaining notes are on the crystal's structure and ground state.", "The ground state's two gaps alone don't show whether spin–orbit coupling has inverted the bands.", "Without spin–orbit coupling, the gap in r²SCAN+rVV10 of a compound of Pb, Bi or Po can be far wider than the real one, as it is in PbTe and Bi₂Te₃.", "With spin–orbit coupling a gap in r²SCAN+rVV10 is usually too narrow, unless the bands are inverted, so it needn't be nearer the real one than the gap without."], "caution": "Some of these results are doubtful; see the notes after them.", "values": {"host_band_gap_eV": 1.13, "stable_charges": [1, 0], "transition_levels": [{"charges": "+1/0", "above_valence_band_eV": 1.12, "below_conduction_band_eV": 0.0, "kind": "shallow donor"}], "formation_energy_with_fermi_level_at_valence_band_top_eV": {"+1": -0.31, "0": 0.81}, "formation_energy_with_fermi_level_in_mid_gap_eV": 0.26, "growth_for_these_energies": {"favours_the_defect": "most", "chemical_potentials_from_elements_at_0_K_eV": {"Te": -2.06, "Bi": -0.87}, "in_equilibrium_with": ["elemental Mg", "solid MgTe from the Materials Project", "solid SrTe from the Materials Project"]}}, "structure": {"cell": {"a": 4.798, "c": 7.936}, "sites": [["Sr", "1a", 0, 0, 0], ["Mg", "2d", "1/3", "2/3", 0.3742], ["Bi", "2d", "1/3", "2/3", 0.7467]], "relaxed_in": "r²SCAN+rVV10", "starting_structure": "a calculated one from the Materials Project"}, "ground_state": {"method": "r²SCAN+rVV10", "program": "our DFT code", "energy_above_hull_meV_per_atom": 0, "magnetic_order": "none"}, "notes_on_the_results": {"notes": ["Aligned by the mean electrostatic potential, HSE06's valence-band top lies 0.15 eV below r²SCAN+rVV10's, and its conduction-band bottom 0.12 eV below r²SCAN+rVV10's, whose gap is 1.10 eV with the supercell's settings. These values leave out spin–orbit coupling, which narrows the ground state's gap by 0.57 eV. Unless it is said below, a deep level stays put while those edges move, so its depth changes by that edge's shift.", "The level (+1/0) is shallow: no deeper state of its electron was found by a search that began in PBEsol, and a hydrogen-like model with a calculated band mass of 0.089 free-electron masses binds it by under 0.01 eV.", "At a charge of +1, it has 4 Mg at 2.98 Å and 3 Sr at 3.51 Å, where Bi had 4 Mg at 2.94 Å and 3 Sr at 3.42 Å.", "At a charge of −1 the extra electrons spread widely from each of the search's usual starting structures that settled in PBEsol, whose conduction band lies too low. So four distorted starting structures were relaxed again at a k-point where that band lies 0.35 eV higher. None gave a settled structure with those electrons localised in the gap. A DX centre isn't ruled out.", "With the Fermi level less than 0.31 eV above the valence-band top its energy is below zero, so it would form until it had pushed the Fermi level back."], "on_the_method": {"known_error": "Twenty donors' levels were 0.15 eV from measured ones on average, but the seven deeper than 0.1 eV were 0.4 off and the worst 1.4; formation energies were 0.5 eV off for Schottky and Frenkel pairs, nearly all in halides, and a like calculation of neutral oxygen vacancies was 0.8 eV off."}}, "run_times": {"this_property": ["Our DFT code, r²SCAN single point, 2 runs (5 atoms): 4 s (75 k-points) and 8 s (288 k-points) on 4 vCPUs (AMD EPYC).", "Our DFT code, r²SCAN single point with band energies, 2 runs (5 atoms, 75 k-points): 6 s (bands at 19 k-points) and 8 s (bands at 68 k-points) on 4 vCPUs (AMD EPYC).", "Our DFT code, HSE06 single point with band energies (5 atoms, 144 k-points, bands at 1 k-point): 36 s on 16 vCPUs (AMD EPYC).", "Our DFT code, r²SCAN single point with band energies (5 atoms, 144 k-points, bands at 4 k-points): 7 s on 4 vCPUs (AMD EPYC).", "Our DFT code, r²SCAN DFPT Γ-point phonons, permittivity and Born charges with their ground state (5 atoms, 196 k-points, 847-point k-mesh for the density and further k-points of its own for the field's response): 48 s on 16 vCPUs (AMD EPYC).", "pydefect, finite-size charge corrections, 9 runs: 2 s each on 4 vCPUs (AMD EPYC), summing to 18 s.", "Its runs, timed or not, include those on the perfect crystal, and any on an element, but not those behind its hull of competing phases."]}}